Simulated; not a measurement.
{"step": "Ti(N(CH3)2)2Cl2* + AlH2* → Ti(N(CH3)2)2Cl* + AlH2Cl*", "face": "Al₃Ti(110)", "about": "Part of a network of reactions for the thermal atomic layer deposition of Al3Ti on itself. The slab was cut from the crystal at rev-vdW-DF2's lattice (a = 3.833, c = 8.610 Å), and is 8.1 Å thick, with its lowest 57% of atoms held and Al outermost. In rev-vdW-DF2 it had the lowest surface energy of 23 endings of 9 low-index faces that aren't polar, each in its smallest cell, at chemical potentials midway between those of the film's equilibria with its two neighbouring solids. In rev-vdW-DF2's tests of this slab with Cl, CO and an adatom, a finer k-mesh than the energies' moved an energy of adsorption by up to 0.03 eV (1.9%), a wider cell (where the site was the same) by 0.007 eV (0.5%), and more held layers by 0.07 eV (4.5%), where the percentages are of those energies' mean size.", "method": "Plane-wave PAW DFT in our DFT code. rev-vdW-DF2 made the structures and vibrations, from starts that learned potentials proposed, and r²SCAN+rVV10, optB88-vdW and RPBE are single points on those structures. optB88-vdW is close kin to rev-vdW-DF2, so their agreement shows little, and RPBE has no dispersion, so it binds large fragments too weakly. A star marks what is adsorbed. Each fragment is alone in its cell on a clean face, where a film that grows is crowded and rough. Energies are electronic, with no zero-point energy unless they say so. The slab is Al88Ti24, with its lowest 64 atoms held, in a cell of 1.87 nm² by 25 Å, with a dipole correction. Its k-mesh is 2×2 shifted for structures and 2×2 shifted for energies, which are extrapolated from a Gaussian smearing of 0.2 eV. Each energy had a search for lower electronic states. rev-vdW-DF2's also tested for a magnet, and the other methods have spin only where it found one. Wavenumbers are with the slab held still, so by the reduced mass the stretch of a bond to one of its atoms is too low, by up to about half where that atom is much the lighter. Reactants and products are each at their lowest found, and apart, from runs that aren't among those timed here. For a metal complex that any cycle doses, a whole silane, H2, O2, O3 and N2O, that is only among the forms in which it lands from the gas. Atoms count as bonded within 1.22 times the sum of their covalent radii plus 0.1 Å, and hollows of different stacking aren't told apart.", "search": "The learned potential PET-MAD began 18 scans and 40 guesses with the bonds half made, and refined the lowest, which it also tried at 24 other places. Another learned potential climbed from 32 copies of the lowest tops. DFT tried 3 of the lowest paths, and a lower one may exist. Moves between sites and conformers are taken to be faster than the step. One calculator jumped between all these structures, which is the likely cause of any warning on its trajectory's energy.", "known_errors": ["Against 15 barriers of small molecules on Ru, Rh, Ir and NiAl, derived from measurements (three are those of functionals that match molecular beams, one of them RPBE), the mean absolute error was 0.41 eV (46% of the mean size) in rev-vdW-DF2, 0.50 (55%) in r²SCAN+rVV10, 0.35 (39%) in optB88-vdW and 0.16 (18%) in RPBE. On average rev-vdW-DF2 put the 7 from the gas 0.56 eV (77%) too low, the 5 splittings on the surface 0.29 eV (31%) too low and the 3 recombinations 0.28 eV (22%) too high. In rev-vdW-DF2, 29 differences between them of over 0.2 eV (0.87 on average) were 58% off, and 86% had the right sign. So rev-vdW-DF2 missed our pass mark (0.2 eV and 25%, with differences under 50% off and 85% right in sign). RPBE met it. Trends between faces are barely tested. No measured case had a halogen, a precursor or a large ligand, or was on Mo or a silicide.", "In all 26 whole reactions that were checked against tabulated enthalpies (of metal halides, carbonyls and RuO₄), all four methods put the way from the gaseous precursor to the film too far uphill, by a mean 1.6 to 1.9 eV a molecule (47% to 57% of the mean size). Their spread doesn't show this error, and how it's shared among the steps is unknown.", "A random 162 steps were searched again on PET-MAD alone, about three times as hard and from another seed. In rev-vdW-DF2 its top was over 0.1 eV lower (about 14% of a typical barrier) in 24, and that much higher in 11. Only 10 of the lower ones were converged saddles that lead to the products, and those were at most 0.5 eV lower.", "As a test of the program alone, VASP made r²SCAN+rVV10 single points on the same structures for 1099 steps of smaller fragments without spin. Its barriers differed from our DFT code's by a mean 0.004 eV (0.6% of their mean size), and by at most 0.03."], "outcome": "The top is a saddle that was converged on DFT's forces, with a negative curvature along its mode. DFT relaxations from its two sides gave the structures before and after it. Those could stop at 0.05 eV/Å, so either may be a shelf and no true minimum.", "top_above_the_reactants_eV": {"rev-vdW-DF2": 0.52, "r²SCAN+rVV10": 0.53, "optB88-vdW": 0.52, "RPBE": 0.5, "range": "0.03 eV, 6% of their mean size (0.01 eV without RPBE)"}, "reaction_energy_eV": {"rev-vdW-DF2": -0.14, "r²SCAN+rVV10": -0.21, "optB88-vdW": -0.15, "RPBE": -0.49, "range": "0.35 eV, 141% of their mean size (0.07 eV without RPBE)", "signs": "agree"}, "rates": {"about": "By transition-state theory, at kT/h over the highest in free energy of the top and the two sides, with no tunnelling, diffusion or count of equivalent paths. Where two fragments meet, a constant is per site, and is to be multiplied by both coverages. The adsorbate's atoms vibrate harmonically on a rigid slab, with imaginary modes and those under 50 cm⁻¹ raised to that, which understates the entropy of what is loosely bound.", "°C": [200, 300, 400], "forward": {"rev-vdW-DF2_zero_point_change_to_the_top_eV": -0.02, "rev-vdW-DF2_prefactor_over_the_top_at_300_°C_per_s": "7.5e+12", "log10_rate_constant_per_s": {"rev-vdW-DF2": [7.5, 8.5, 9.2], "r²SCAN+rVV10": [7.5, 8.4, 9.1], "optB88-vdW": [7.5, 8.5, 9.2], "RPBE": [7.8, 8.7, 9.4], "range": [0.3, 0.3, 0.3], "range_without_RPBE": [0.0, 0.1, 0.1]}}, "backward": {"rev-vdW-DF2_zero_point_change_to_the_top_eV": -0.01, "rev-vdW-DF2_prefactor_over_the_top_at_300_°C_per_s": "3.9e+11", "log10_rate_constant_per_s": {"rev-vdW-DF2": [4.5, 5.8, 6.7], "r²SCAN+rVV10": [3.8, 5.2, 6.2], "optB88-vdW": [4.4, 5.7, 6.6], "RPBE": [1.2, 3.0, 4.3], "range": [3.3, 2.8, 2.4], "range_without_RPBE": [0.7, 0.6, 0.5]}}}, "in_rev-vdW-DF2": {"apart": {"Ti(N(CH3)2)2Cl2*": "Ti to 4 Al and 1 Ti; N to 1 Al (×2); Cl to 1 Al (×2)", "AlH2*": "Al to 3 Al and 1 Ti; H to 1 Al", "AlH2Cl*": "Al to 2 Al and 1 Ti; H to 1 Al (×2)", "Ti(N(CH3)2)2Cl*": "Ti to 4 Al and 1 Ti; N to 1 Al (×2)"}, "along_the_path": {"before": {"eV_against_the_top_on_the_structures_mesh": -0.53, "parting_Ti1–Cl21_Å": 2.38, "forming_Cl21–Al22_Å": 4.38, "bonded": "Ti to 4 Al and 1 Ti; N to 1 Al (×2); Cl to 1 Al (×2); Al to 3 Al and 1 Ti; H to 1 Al"}, "top": {"eV_against_the_top_on_the_structures_mesh": 0.0, "parting_Ti1–Cl21_Å": 3.4, "forming_Cl21–Al22_Å": 3.81, "bonded": "Ti to 4 Al and 1 Ti; N to 1 Al (×2); Cl to 1 Al; Cl to 2 Al; Al to 3 Al and 1 Ti; H to 1 Al"}, "after": {"eV_against_the_top_on_the_structures_mesh": -0.5, "parting_Ti1–Cl21_Å": 4.87, "forming_Cl21–Al22_Å": 2.47, "bonded": "Ti to 4 Al and 1 Ti; N to 1 Al (×2); Cl to 1 Al (×2); Al to 3 Al and 1 Ti; H to 1 Al"}}, "at_the_top": {"bonds_to_the_slab_Å": {"Ti1–Ti(s)": [2.74], "Ti1–Al(s)": [2.86, 2.91, 2.91, 3.05], "N6–Al(s)": [1.99], "N15–Al(s)": [1.99], "Cl20–Al(s)": [2.45], "Cl21–Al(s)": [2.43, 2.56], "Al22–Al(s)": [2.63, 2.89, 2.93], "Al22–Ti(s)": [2.64], "H23–Al(s)": [1.73]}, "own_bonds_Å": {"Ti1–N6": 2.22, "C2–N6": 1.48, "N6–C7": 1.48, "Ti1–N15": 2.18, "C11–N15": 1.49, "N15–C16": 1.48, "Ti1–Cl20": 2.39, "Al22–H23": 1.82, "Al22–H24": 1.6}, "bader_charge_e": -2.49, "bader_charges_e": {"Ti1": 1.22, "C2": 0.29, "N6": -1.35, "C7": 0.29, "C11": 0.3, "N15": -1.36, "C16": 0.28, "Cl20": -0.74, "Cl21": -0.85, "Al22": 0.95}, "work_function_eV": {"clean": 4.31, "with_it": 4.04}, "d_band_centre_of_the_bonded_atoms_when_clean_eV": 1.23, "moment_of_the_cell_μB": 0.19, "largest_move_of_a_slab_atom_Å": 0.22, "wavenumbers_cm-1": "85i 62 74 83 112 122 130 135 144 164 181 187 194 203 205 214 218 232 253 255 262 284 286 297 311 327 339 400 410 476 502 508 511 880 886 1007 1011 1063 1067 1067 1083 1085 1118 1122 1192 1195 1349 1380 1385 1411 1413 1415 1421 1433 1437 1437 1442 1449 1453 1806 2874 2888 2893 2900 2926 2938 2942 2955 3015 3019 3036 3056", "structure_Å": "Ti1 0.00 0.00 1.50; C2 -2.15 -1.93 2.89; H3 -1.66 -1.85 3.88; H4 -3.22 -2.16 3.06; H5 -1.71 -2.77 2.35; N6 -2.02 -0.66 2.13; C7 -2.90 0.32 2.81; H8 -2.52 0.55 3.83; H9 -2.95 1.27 2.26; H10 -3.92 -0.09 2.91; C11 2.46 1.66 2.83; H12 2.11 2.57 2.33; H13 3.56 1.70 2.88; H14 2.06 1.64 3.86; N15 2.05 0.44 2.08; C16 2.76 -0.69 2.70; H17 3.85 -0.49 2.76; H18 2.62 -1.61 2.13; H19 2.41 -0.86 3.74; Cl20 -0.51 2.18 2.32; Cl21 0.76 -3.27 2.03; Al22 4.46 -3.86 1.31; H23 4.35 -5.63 1.72; H24 4.46 -3.34 2.82; Ti(s) -0.02 -0.07 -1.24; Al(s) 2.41 0.71 0.14; Al(s) -2.44 -0.89 0.20; Al(s) -0.28 -2.61 -0.06; Al(s) 0.21 2.49 0.00; Al(s) 1.88 -4.29 -0.03; Ti(s) 4.23 -3.45 -1.30; Al(s) 6.70 -2.61 -0.02; Al(s) 3.96 -6.16 0.12"}}, "notes": ["Whatever has over nine atoms other than H is in a wider cell than the rest. Each energy is taken against its own cell's clean slab."], "run_times": ["a search for a fragment's poses with the learned potential PET-MAD (133 atoms): 1,255 s on 16 vCPUs (AMD EPYC).", "a search for a step's saddles with the learned potential PET-MAD (136 atoms): 1,275 s on 16 vCPUs (AMD EPYC).", "rev-vdW-DF2 search for a saddle and its ends in our DFT code, with the learned potential PET-MAD choosing the steps, 2 runs (136 atoms): 937 to 2,023 s each on 16 vCPUs (AMD EPYC).", "rev-vdW-DF2 relaxation of a slab in our DFT code (112 atoms): 39 s on 16 vCPUs (AMD EPYC).", "rev-vdW-DF2 single point on a slab in our DFT code, with a search for lower electronic states, 3 runs (112 to 136 atoms): 31 to 283 s each on 16 vCPUs (AMD EPYC, Intel Xeon).", "r²SCAN+rVV10 single point on a slab in our DFT code, with a search for lower electronic states, 2 runs (112 to 136 atoms): 267 to 2,322 s each on 16 vCPUs (Intel Xeon).", "optB88-vdW single point on a slab in our DFT code, with a search for lower electronic states, 2 runs (112 to 136 atoms): 34 to 167 s each on 16 vCPUs (AMD EPYC).", "RPBE single point on a slab in our DFT code, with a search for lower electronic states, 2 runs (112 to 136 atoms): 22 to 128 s each on 16 vCPUs (AMD EPYC).", "searches for saddles and their ends with a learned potential, and not DFT (136 atoms): 27 s on one shared H100.", "rev-vdW-DF2 force constants of an adsorbate by finite differences in our DFT code, 4 runs (136 atoms): 1,166 to 3,294 s each on 16 vCPUs (AMD EPYC, Intel Xeon)."]}